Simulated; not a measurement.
{"formula": "Ti2Co2Pd", "space_group": "P4/mbm", "property": "orbital make-up of the electronic states", "method": {"name": "r²SCAN, with Löwdin's projections of the states", "program": "our DFT code", "known_error": "In our tests on 61 crystals, our DFT code and VASP agreed within 0.05 eV on a centre and 1 point on a share nine times in ten, but another choice of orbitals often changes a share by 10 to 60% of itself, and typically moves a centre by 0.1 eV, or by 0.3 for an early metal's d and 0.7 for a metal's p."}, "notes": ["Our DFT code projects the states on free atoms' orbitals, made orthogonal by Löwdin's method, and our own script averages over energy, so counts and shares are approximate.", "A shell's centre is the mean energy of the middle 80% of its filled states, over all its element's atoms, and its marks are the means around their 10% and 90% points. Its count includes its share of the bonds, so a formally empty shell has one too.", "Energies are from the Fermi level, and states are counted down to −12 eV, or −17 for Ti 3d. A shell may have gaps between its marks, so its centre is a mean and needn't be a level. Weight in a distant band can pull a mark far out, and the centre too.", "Densities of states are of both spins, and are converged to about 5%, except beside narrow peaks and in dips. Those at the Fermi level are averaged over about 0.1 eV, so beside a steep edge they take in its tail.", "The rest of the states lies in shells that aren't named, such as most elements' outer s, or in no orbital, as between the atoms. Most metals' empty p shells aren't projected on, so their neighbours' counts and shares take in part of that weight.", "The remaining notes are on the crystal's structure and ground state.", "r²SCAN puts the magnetic metals Cr, Fe and Co too low in energy beside many of their compounds, so one that has been made can seem unstable, most of all where that element is among its competing phases.", "r²SCAN can give a metal moments that are too large, or that the real one lacks, and can choose the wrong order."], "values": {"filled_shells": {"Ti 3d": {"electrons_per_atom": 2.9, "centre_eV": -2.1, "lower_mark_eV": -4.3, "upper_mark_eV": -0.3}, "Co 3d": {"electrons_per_atom": 7.9, "centre_eV": -2.15, "lower_mark_eV": -3.8, "upper_mark_eV": -0.9}, "Pd 4d": {"electrons_per_atom": 9.2, "centre_eV": -3.38, "lower_mark_eV": -4.5, "upper_mark_eV": -1.5}}, "states_at_the_fermi_level_per_eV_per_atom": 0.52, "mean_states_per_eV_per_atom_in_ranges_from_the_fermi_level": {"−1.5 to 0 eV": 1.19, "−0.3 to 0 eV": 0.82, "0 to 0.3 eV": 0.55, "0 to 1.5 eV": 0.85}, "shares_at_the_fermi_level_percent": {"Ti 3d": 51, "Co 3d": 23, "Pd 4d": 7, "the rest": 20}, "states_at_the_fermi_level_per_eV_per_atom_of_its_element": {"Ti 3d": 0.66, "Co 3d": 0.3, "Pd 4d": 0.18}}, "structure": {"cell": {"a": 6.768, "c": 2.958}, "sites": [["Ti", "4g", 0.1772, 0.6772, 0], ["Co", "4h", 0.378, 0.878, 0.5], ["Pd", "2b", 0, 0, 0.5]], "relaxed_in": "r²SCAN", "starting_structure": "a calculated one from the Alexandria database"}, "ground_state": {"method": "r²SCAN", "program": "our DFT code", "energy_above_hull_meV_per_atom": 126, "magnetic_order": "antiferromagnetic"}, "notes_on_the_results": {"notes": ["Within 1.5 eV of the Fermi level the density of states, per eV and atom and averaged over about 0.1 eV, is highest (1.89) at −1.45 eV. Within 1.5 eV of the Fermi level it is lowest (0.46) at +0.05 eV."]}, "run_times": {"this_property": ["Our DFT code, r²SCAN single point with density of states (10 atoms, 432 k-points, 2,200-point k-mesh for the density of states, spin-polarised): 67 s on 16 vCPUs (AMD EPYC)."]}}